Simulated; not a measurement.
{"formula": "Ca3WO6", "space_group": "P2_1/c", "property": "relaxed structure and ground state", "method": {"name": "PBE", "program": "VASP 6.6.1", "in_general": "The crystal is relaxed with density functional theory in VASP, a plane-wave PAW code, using PBE, a GGA functional, with spin. DFT starts from a learned potential's guess (PET-MAD or PET-OMat) where that lies near the starting structure, and from the starting structure too where the guess goes far. A few collinear magnetic orders are tried wherever a moment survives, and the relaxation keeps the starting symmetry unless such an order lowers it. All this is at 0 K, for perfectly ordered crystals, without zero-point energy, spin–orbit coupling, a Hubbard U or long-range dispersion forces. VASP gives the energies, forces and stresses, and our own optimiser moves the atoms and the cell, with the stress corrected for the finite cutoff."}, "values": {"volume_Å3_per_atom": 13.15, "density_g_per_cm3": 5.05, "formation_energy_eV_per_atom": -2.816, "band_gap_eV": 3.19, "least_direct_gap_eV": 3.4, "magnetic_order": "none"}, "structure": {"cell": {"a": 5.569, "b": 5.851, "c": 9.789, "beta": 124.47}, "sites": [["Ca", "2a", 0, 0, 0], ["Ca", "4e", 0.2263, 0.0566, 0.7422], ["W", "2d", 0.5, 0, 0.5], ["O", "4e", 0.166, 0.1758, 0.45], ["O", "4e", 0.2595, 0.7252, 0.4268], ["O", "4e", 0.3916, 0.0559, 0.2757]], "relaxed_in": "PBE", "starting_structure": "a measured one from the Crystallography Open Database", "before_relaxation": {"space_group": "P2_1/c", "cell": {"a": 5.552, "b": 5.81, "c": 9.728, "beta": 124.61}, "sites": [["Ca", "2a", 0, 0, 0], ["Ca", "4e", 0.2294, 0.0569, 0.7442], ["W", "2d", 0.5, 0, 0.5], ["O", "4e", 0.1676, 0.1755, 0.4505], ["O", "4e", 0.2641, 0.7248, 0.4306], ["O", "4e", 0.387, 0.0526, 0.2746]]}}, "measured": ["Measured at an unlisted temperature: a = 5.552 Å, b = 5.810 Å, c = 9.728 Å and β = 124.61° (Day et al., Journal of Solid State Chemistry, 2011; COD 1563081). The relaxed volume is 1.8% larger. In the measured cell, the relaxed fractional coordinates put every atom within 0.04 Å of its measured place."], "notes_on_the_results": {"notes": ["Relaxed Ca₃WO₆: space group P2_1/c, 20 atoms in the primitive cell, 13.15 Å³ per atom, 5.05 g/cm³", "Neighbours: Ca1 has 6 O (2 at 2.28, 2 at 2.34 and 2 at 2.35 Å) [CaO₆ octahedron, angles 84 to 96°]. Ca2 has 8 O at 2.33 to 3.03 Å [1 more O at 3.41 Å]. W has 6 O (2 at 1.93 and 4 at 1.95 Å) [WO₆ octahedron]. O1 has 1 W at 1.93 Å and 4 Ca (2 at 2.28 to 2.35 and 2 at 2.73 to 2.77 Å). O2 has 1 W at 1.95 Å and 4 Ca (3 at 2.35 to 2.57 and 1 at 3.03 Å). O3 has 1 W at 1.95 Å and 3 Ca (1 at 2.33, 1 at 2.34 and 1 at 2.40 Å). The shortest Ca–Ca distance is 3.25 Å and Ca–W 3.33 Å.", "Formation energy: −2.816 eV per atom, from fcc Ca (space group Fm-3m), bcc W (space group Im-3m) and O₂ molecules.", "Magnetism: no moments survive from a start with parallel spins.", "Band gap (PBE): 3.19 eV, indirect, from the zone-boundary point k = (0.5, 0, 0) to Γ. The least direct gap is 3.40 eV, at Γ. Here k is in the reciprocal axes of the conventional cell."]}, "run_times": {"this_calculation": ["VASP, PBE single point, 2 runs (20 atoms): 91 s (24 k-points, spin-polarised, light settings) and 1.9 min (72 k-points) on 32 vCPUs (AMD EPYC).", "The learned potential PET-OMat, finite-difference Hessian to precondition DFT's relaxation (20 atoms): 8 s on 4 vCPUs (Intel Xeon).", "VASP, PBE relaxation (20 atoms, 24 k-points, 3 steps): 3.3 min on 32 vCPUs (Intel Xeon).", "VASP, PBE single point with band energies (20 atoms, 36 k-points, bands at 148 k-points): 4.2 min on 32 vCPUs (AMD EPYC).", "Together these used 5.8 vCPU-hours."]}}